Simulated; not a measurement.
{"formula": "Li2EuSiS4", "space_group": "I-42m", "property": "refractive index and optical absorption", "method": {"name": "r²SCAN by independent particles, moved to HSE06's gap, without excitons, local fields, phonons or spin–orbit coupling", "program": "dft", "known_error": "We have no test on magnets, and in our tests on 54 other crystals with direct gaps over 1.2 eV, it missed the refractive index measured below the gap by 3% on average."}, "notes": ["The onsets share the error of HSE06's gap. In our tests on three rock-salt chalcogenides of divalent europium, HSE06's gap was 1 to 1.5 eV narrower than the measured one, and we have no test on its other compounds.", "Coordinates of k are in the reciprocal axes of the conventional cell.", "The remaining notes are on the crystal's structure and ground state.", "r²SCAN can make the volume of a compound of divalent Eu 5% too small.", "r²SCAN puts europium's filled 4f states too high, so the real gap may be much wider than r²SCAN's.", "r²SCAN can choose the wrong magnetic order, or give one to a crystal that really has none."], "caution": "Some of these results are doubtful; see the notes after them.", "structure": {"cell": {"a": 6.477, "c": 7.636}, "sites": [["Li", "4d", 0, 0.5, 0.25], ["Eu", "2a", 0, 0, 0], ["Si", "2b", 0, 0, 0.5], ["S", "8i", 0.1914, 0.1914, 0.3416]], "relaxed_in": "r²SCAN", "starting_structure": "a calculated one, made by putting other elements into a structure from the Materials Project or the Crystallography Open Database and relaxing it with the learned potential PET-OMat"}, "values": {"refractive_index_at_long_wavelengths": 2.1, "electronic_permittivity": 4.39, "refractive_index_at_589_nm": 2.17, "refractive_index_at_589_nm_by_polarisation": {"across c": 2.17, "along c": 2.16}, "birefringence_at_long_wavelengths": 0.007, "birefringence_at_589_nm": 0.009, "abbe_number": null, "onset_of_direct_absorption_at_1_per_μm_eV": 2.87, "onset_above_band_gap_eV": 0.24, "onset_of_direct_absorption_at_10_per_μm_eV": 3.45, "direct_absorption_at_589_nm_per_μm": 0, "efficiency_of_an_ideal_solar_cell_0.5_μm_thick_by_direct_absorption_percent": 6.7}, "ground_state": {"method": "r²SCAN", "program": "dft", "energy_above_hull_meV_per_atom": 0, "magnetic_order": "ferromagnetic", "kind_of_order_is_decided_in_this_method": false}, "notes_on_the_results": {"notes": ["Every transition is moved up by 1.84 eV, which makes the least direct gap 2.63 eV, as in HSE06. That is also its band gap.", "The transition across r²SCAN's least direct gap, at the zone-boundary point k = (0, 0, 1), is weak: its Kane energy 2|p|²/m is 0.18 eV, as a mean over polarisations (0.16 across c and 0.20 along c). That is summed over the 3 transitions within about 0.03 eV of the lowest. No transition at that point up to 3.0 eV higher has a mean Kane energy of 1 eV.", "Some polarisation reaches 1 per μm at 2.77 eV, and at 3.07 eV all of them do, a spread of 0.30 eV. By axis, it is first reached at 3.07 eV across c and 2.77 eV along c.", "Up to 10 eV, the mean ε₂, smoothed by 0.1 eV, has peaks of 1.1 at 3.5 eV, 1.1 at 3.9 eV, 8.8 at 8.3 eV and 8.8 at 9.3 eV.", "The mean index rises by 0.0716 from 656 to 486 nm, for an Abbe number of 16.3, which doesn't count, since the crystal absorbs at or near those wavelengths.", "Sunlight (AM1.5G) offers 4.7 mA/cm² above the band gap of 2.63 eV, of which a film 500 nm thick on a mirror, with no reflection at its front, absorbs 3.1. With only the radiative loss of a perfect absorber with that gap, a film's efficiency would be 6.7%. That is as uncertain as the absorption near the edge.", "The shift exceeds the gap that it corrects, so the strength of the absorption near the edge is uncertain. Where that absorption is strong, the index is uncertain too, even at long wavelengths. In a magnet one shift for all transitions is crude, and those within an ion's own shell, which colour many such crystals, are missing. r²SCAN misplaces the f levels of Eu, so the transitions from or to them are unreliable.", "The remaining notes are on the crystal's structure and ground state.", "The magnetic order is undecided, since the lowest states are too close to rank with confidence.", "The gap depends on the order: in r²SCAN and on the same k-points, another state, with opposed spins and no net moment, has a gap that is 0.10 eV wider."]}, "run_times": {"this_property": ["HSE06 single point with band energies (8 atoms, 75 k-points, bands at 6 k-points, spin-polarised): 16 s on 16 vCPUs (AMD EPYC).", "r²SCAN single point with independent-particle optics (8 atoms, 256 k-points, 73 bands, k·p interpolation between the k-points, spin-polarised): 96 s on 4 vCPUs (Intel Xeon).", "r²SCAN single point with independent-particle optics (8 atoms, 256 k-points, 1 k-point for the optics, 24 empty bands, spin-polarised): 82 s on 4 vCPUs (Intel Xeon).", "Together these used 16 vCPU-minutes."]}}